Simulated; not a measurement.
{"material": "amorphous Zr₅₃Hf₃₄P₁₃", "nominal_atomic_percent": {"Hf": 34.0, "P": 13.0, "Zr": 53.0}, "how_its_cells_were_made": "The learned potential PET-MAD-S 1.6 cooled 6 melts of about 100 atoms (starting temperature 2800 to 3100 K) at 31 to 34 K/ps, with its pressure corrected to DFT's, to 45% of their starting temperature, and then to 300 K in a few ps. VASP, in r²SCAN at one k-point, without spin, then relaxed each glass's atoms and volume at 0 K. So fast a quench leaves more disorder than a real glass has, and the composition may really crystallise or unmix.", "cell": "Number 3 of 5. One cell's values scatter about the glass's.", "atoms_in_the_cell": {"Hf": 33, "P": 12, "Zr": 51}, "structure": {"method": "A learned potential's quench, relaxed in r²SCAN by VASP.", "cubic_cell_side_angstrom": 12.743, "positions_angstrom": {"Hf": [[9.77, 4.58, 11.78], [10.39, 7.07, 0.64], [11.43, 12.56, 1.23], [7.07, 7.86, 5.8], [3.12, 0.38, 12.7], [2.16, 9.43, 3.9], [3.84, 2.05, 2.8], [10.91, 2.35, 2.68], [6.33, 0.13, 4.24], [2.03, 6.49, 2.55], [5.0, 9.44, 8.27], [4.95, 10.96, 12.21], [1.57, 6.8, 5.34], [7.47, 9.55, 0.23], [9.7, 3.33, 8.86], [12.25, 4.27, 10.02], [12.39, 4.59, 0.88], [10.01, 11.62, 11.66], [4.2, 3.17, 12.18], [9.69, 8.72, 10.97], [1.31, 2.71, 11.82], [2.57, 7.79, 9.55], [7.01, 7.46, 8.89], [6.95, 9.65, 3.21], [2.95, 1.44, 9.8], [4.25, 6.47, 7.44], [8.86, 0.51, 9.46], [2.23, 2.04, 6.8], [2.33, 4.5, 9.25], [1.05, 11.93, 7.09], [6.88, 3.92, 0.67], [5.01, 8.18, 11.24], [7.64, 6.7, 11.92]], "P": [[0.39, 7.17, 0.68], [7.91, 5.09, 9.82], [10.29, 1.56, 7.06], [7.41, 12.38, 11.83], [8.03, 5.54, 4.68], [2.2, 3.93, 1.33], [9.51, 10.79, 9.15], [4.71, 1.83, 5.52], [1.1, 9.58, 10.77], [5.25, 5.94, 0.03], [1.91, 4.63, 6.67], [8.15, 2.03, 2.66]], "Zr": [[7.21, 4.91, 7.22], [4.51, 11.46, 2.36], [9.28, 10.11, 4.93], [9.42, 7.58, 3.65], [2.47, 9.32, 6.86], [7.16, 10.28, 10.18], [9.42, 3.34, 5.27], [11.26, 1.88, 11.56], [6.0, 1.06, 0.9], [9.27, 4.67, 2.28], [4.46, 12.45, 7.18], [6.95, 6.57, 2.38], [12.17, 11.4, 4.11], [12.05, 9.92, 9.12], [7.36, 1.64, 7.0], [6.54, 3.42, 4.14], [11.78, 5.18, 3.91], [10.13, 6.34, 9.21], [4.42, 7.41, 4.36], [0.23, 6.62, 7.9], [1.49, 3.7, 4.0], [2.72, 12.59, 4.59], [5.2, 5.31, 10.14], [12.44, 1.33, 8.86], [12.45, 1.3, 5.22], [5.66, 0.14, 9.75], [12.15, 8.93, 5.98], [0.55, 12.23, 11.41], [7.0, 2.76, 10.54], [10.76, 11.66, 6.94], [2.57, 5.92, 12.25], [4.91, 10.32, 5.24], [4.57, 8.22, 1.57], [9.36, 0.39, 4.68], [12.17, 3.82, 6.86], [12.29, 8.41, 2.89], [7.44, 11.11, 7.1], [4.87, 2.98, 8.08], [1.41, 11.26, 1.86], [8.94, 1.77, 0.08], [10.22, 6.22, 6.18], [12.59, 7.15, 10.92], [2.34, 9.06, 0.1], [4.07, 4.48, 5.28], [9.91, 9.9, 1.82], [4.45, 4.89, 2.26], [2.98, 11.07, 9.74], [12.06, 9.66, 12.65], [0.97, 1.51, 1.91], [9.46, 8.73, 7.61], [8.34, 12.14, 1.84]]}}, "density": {"method": "The volume that VASP's r²SCAN gave after the learned potential's quench.", "known_error": "Against 31 measured amorphous metals it was 3% high on average, and its root-mean-square error in a change was 9%.", "g_per_cm3": 8.76}, "resistivity": {"method": "Calculated by the Kubo–Greenwood formula, in r²SCAN without spin, by our plane-wave PAW DFT code, at 500 eV on a shifted 3×3×3 mesh. The formula's delta function is broadened to a half-width of 0.1 eV at 1/e of its height. The conductivity is averaged over the axes. The structure is VASP's relaxed one, with no thermal motion, so the temperature enters only by the Fermi function. Spin–orbit coupling, localisation beyond the cell, and a real sample's impurities, voids and surfaces are left out.", "known_error": "It narrowly missed our bar on 93 measured amorphous metals with under 40% of Mn, Fe and Co. It was about 10% low on average, and the root-mean-square error of the logarithm was 26% (32% among films), against 53% for one constant. By a split made afterwards, the 71 that are based on transition metals give 21% against 28%, with 83% of clearly different pairs in the right order, where our bar is 85%. All ten that measure over 300 µΩ cm came out at 0.4 to 0.7 of that. Only one of the 93 held nitrogen, and none was a boride or phosphide of an early transition metal.", "cautions": ["Some of these results are doubtful; see the notes after them."], "at_300_k_microohm_cm": 182.0, "at_other_broadenings_microohm_cm": {"0.05 eV": 189.0, "0.2 eV": 173.0, "0.4 eV": 167.0}, "notes_on_the_results": {"cautions": ["In this cell, Bragg reflections are stronger than in most of our glasses, and such partial order can lower the resistivity.", "In this cell, the program found no broadening at which the conductivity is level at 300 K.", "Among the checked alloys that were calculated at 100 to 200 µΩ cm, one constant did as well as this method (22%), so a small difference from another such alloy may not be real."]}}, "density_of_states": {"method": "Our sums over the same levels, in r²SCAN without spin, by our plane-wave PAW DFT code, each broadened by exp(−x²/s²) with s = 0.15 eV, and counting both spins.", "known_error": "It wasn't checked against measurements. A measured Sommerfeld coefficient is larger than the bare one, by the electrons' coupling to vibrations and spins.", "at_the_fermi_level_per_ev_and_atom": 0.93}, "run_times": ["r²SCAN ground state and Kubo–Greenwood sums in our DFT code (96 atoms): 471 s on 16 vCPUs (AMD EPYC)."]}